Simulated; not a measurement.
{"formula": "C2H7NO3S", "space_group": "P2_1/c", "property": "relaxed structure and formation energy", "method": {"name": "r²SCAN+rVV10", "program": "dft", "known_error": "On molecular and organic crystals with hydrogen in our tests, none with a Hubbard U, it put 14 formation energies 0.1 eV per atom below their measured enthalpies, and made volumes 5% too small, on average. Its competing phases and elements may have used any of our builds. Put on one zero, their energies agreed within 0.13 meV per atom in nine of ten, but about one magnetic run in fifty ended in another state."}, "notes": ["A learned potential took the relaxation's first steps, and DFT finished it. No distortion of lower symmetry was looked for, except any that an order of spins or orbitals brings, so the crystal may be unstable against one.", "The hull is built from a list of measured and predicted phases of these elements, in the same method. Most of those were relaxed by a learned potential and then loosely by DFT, which in a few left the potential's cell as it was.", "The formation energy leaves out zero-point energy, which matters with so much hydrogen, and in our tests those of compounds rich in N–H bonds lay 0.06 to 0.19 eV per atom below their measured enthalpies.", "The cohesive energy is relative to free atoms, and not to free molecules.", "An organic compound can lie far above the hull and still keep, since its bonds change only over high barriers.", "The groups are judged by their atoms' distances, and leave out bonds to metals.", "A label such as C1 counts that element's sites, in the structure's order.", "The formation energy is relative to graphite, H₂ molecules, O₂ molecules, N₂ molecules and orthorhombic S₈.", "Our list of phases has no other structure of this formula, so none was compared.", "In a crystal of molecules, the gap in r²SCAN+rVV10 was typically 35 to 45% narrower than by G₀W₀ in our tests."], "structure": {"cell": {"a": 5.285, "b": 11.626, "c": 7.438, "beta": 93.74}, "sites": [["C", "4e", 0.1628, 0.0541, 0.3103], ["C", "4e", 0.2959, 0.5614, 0.8246], ["H", "4e", 0.0391, 0.5455, 0.2299], ["H", "4e", 0.0372, 0.6417, 0.6425], ["H", "4e", 0.1838, 0.101, 0.4377], ["H", "4e", 0.2399, 0.6083, 0.9426], ["H", "4e", 0.3071, 0.7162, 0.6912], ["H", "4e", 0.3042, 0.6017, 0.5526], ["H", "4e", 0.5015, 0.5516, 0.8342], ["O", "4e", 0.1504, 0.2477, 0.6441], ["O", "4e", 0.2697, 0.0827, 0.9762], ["O", "4e", 0.4365, 0.6596, 0.2903], ["N", "4e", 0.2309, 0.6352, 0.6656], ["S", "4e", 0.2946, 0.1455, 0.1477]], "relaxed_in": "r²SCAN+rVV10", "before_relaxation": {"source": "a measured one from the Crystallography Open Database", "space_group": "P2_1/c", "cell": {"a": 5.282, "b": 11.644, "c": 7.928, "beta": 94.09}, "sites": [["C", "4e", 0.16, 0.0613, 0.2999], ["C", "4e", 0.2895, 0.5549, 0.8184], ["H", "4e", 0.041, 0.5584, 0.2453], ["H", "4e", 0.041, 0.6248, 0.6347], ["H", "4e", 0.184, 0.1077, 0.4213], ["H", "4e", 0.225, 0.5966, 0.9319], ["H", "4e", 0.298, 0.7135, 0.6926], ["H", "4e", 0.331, 0.5942, 0.5695], ["H", "4e", 0.497, 0.5472, 0.8393], ["O", "4e", 0.158, 0.2412, 0.6456], ["O", "4e", 0.2683, 0.089, 0.9886], ["O", "4e", 0.435, 0.6623, 0.2937], ["N", "4e", 0.2362, 0.6294, 0.6686], ["S", "4e", 0.2968, 0.1514, 0.1491]]}}, "values": {"formation_energy_eV_per_atom": -0.648, "energy_above_hull_meV_per_atom": 105, "cohesive_energy_eV_per_atom": 4.09, "band_gap_eV": 6.56, "gap_is_direct": false, "least_direct_gap_eV": 6.59, "density_g_per_cm3": 1.82, "volume_Å3_per_atom": 8.14, "magnetic_order": "none", "covalent_groups_of_non_metals_per_formula_unit": {"C2H7NO3S": 1}, "dimensions_of_bonding": 0, "is_polar": false, "nearest_neighbours_Å": {"H–N": 1.02, "C–H": 1.09, "O–S": 1.46}, "neighbours": {"C1": "2 H at 1.09 Å (109° apart), 1 C at 1.52 Å and 1 S at 1.78 Å (C–C–S 112°)", "C2": "2 H at 1.09 Å (109° apart), 1 N at 1.48 Å and 1 C at 1.52 Å (N–C–C 112°)", "H1, H3, H4 and H7": "1 C at 1.09 Å", "H2": "1 N at 1.03 Å, facing 1 O at 1.92 Å (N–H···O 148°)", "H5": "1 N at 1.04 Å, facing 1 O at 1.74 Å (N–H···O 166°)", "H6": "1 N at 1.02 Å, facing 1 O at 2.22 Å (N–H···O 140°)", "O1, O2 and O3": "1 S at 1.46 to 1.47 Å", "N": "3 H (1 at 1.02, 1 at 1.03 and 1 at 1.04 Å) and 1 C at 1.48 Å", "S": "3 O (1 at 1.46 and 2 at 1.47 Å) and 1 C at 1.78 Å"}, "lowest_mixture_of_other_formulas": [{"formula": "(NH4)2SO4", "space_group": "Pna2_1", "share_of_atoms": 0.402, "formation_energy_eV_per_atom": -0.92, "structure_is_from": "the Materials Project"}, {"formula": "H2O", "space_group": "R-3", "share_of_atoms": 0.321, "formation_energy_eV_per_atom": -1.067, "structure_is_from": "the Materials Project"}, {"formula": "C", "share_of_atoms": 0.143}, {"formula": "(NH4)2S5", "space_group": "P2_1/c", "share_of_atoms": 0.134, "formation_energy_eV_per_atom": -0.3, "structure_is_from": "the Materials Project"}], "energy_above_that_mixture_meV_per_atom": 105}, "measured": ["Measured at 296 K: a = 5.282 Å, b = 11.644 Å, c = 7.928 Å and β = 94.09° (Beukes et al., Physical Chemistry Chemical Physics, 2007; COD 7202842). The relaxed volume is 6.2% smaller. In the measured cell, the relaxed fractional coordinates put every atom but H within 0.13 Å of its measured place, and every H within 0.21 Å. A measured place of H is often rough, above all where it was found with X-rays, which hardly see H and put it too near the atom that it is bonded to.", "Measured: volume 8.68 Å³/atom (296 K, diffraction).", "Measured: volume 8.54 Å³/atom (120 K, diffraction)."], "notes_on_the_results": {"notes": ["Its volume ends 6% smaller and its cell's c ends 6% shorter than in the measured structure from which it began. The calculation leaves out thermal and zero-point expansion.", "The strongest bonds, judged by their lengths, form separate C₂H₇O₃NS groups, and the shortest contact between those is H–O at 1.74 Å. Between atoms other than H it is O–N at 2.76 Å.", "The relaxed crystal is itself among the listed phases, and the Materials Project or the COD lists a sample in its space group.", "No moments survive from a start with parallel spins.", "The band gap is indirect, from a point near k = (0.27, 0, 0.25) to Γ. The least direct gap lies at Γ. Here k is in the reciprocal axes of the conventional cell."]}, "run_times": {"relaxation_and_ground_state": ["The learned potential PET-MAD, first guess at the structure, which DFT may not use (56 atoms): 27 s on 4 vCPUs (AMD EPYC).", "r²SCAN+rVV10 single point (56 atoms, 24 k-points, spin-polarised): 8 s on 16 vCPUs (AMD EPYC).", "r²SCAN+rVV10 relaxation, 3 runs (56 atoms): from 9 s (24 k-points, 2 steps) to 26 s (24 k-points, 14 steps) on 16 vCPUs (AMD EPYC), summing to 51 s.", "r²SCAN+rVV10 single point with band energies, 2 runs (56 atoms, 24 k-points): 11 s (bands at 15 k-points) and 14 s (bands at 79 k-points) on 16 vCPUs (AMD EPYC).", "Together these used 24 vCPU-minutes."]}}